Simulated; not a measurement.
{"material": "amorphous Si₆₀Al₂₄Zn₁₆ oxide", "family": "silicate glasses and oxynitrides", "design": {"base": "Si", "second": "Al", "second_percent": 24, "third": "Zn", "third_percent": 16, "fourth": null, "fourth_percent": 0, "nitrogen": 0}, "nominal_atomic_percent": {"Al": 8.82, "O": 63.24, "Si": 22.06, "Zn": 5.88}, "method": "One cell of this glass, which learned potentials quenched from the melt and DFT then relaxed. One cell's values scatter about the glass's. Springs kept the hot anions from pairing. So fast a quench leaves more disorder than a real glass has, and the composition may really crystallise or unmix. VASP then calculated the cells in r²SCAN+rVV10 at one k-point, without spin. A cell counts as relaxed if no force is over 0.15 eV/Å. A learned potential proposes how the ions follow a strain or a field, and directions in which it slides are pinned. That can leave one cell's modulus a fifth too high. The moduli are Voigt's averages, an upper bound. Neighbours are counted within 1.32 times the cation's usual distance to its three nearest anions, and their means are over the cations. The mean bond length averages each kind of bond's median. The formation energy is from the elements' crystals and molecules, whose runs had their own cutoff and k-meshes, with no correction. The electrons' responses are plain r²SCAN's. The spectrum is of independent electrons on a finer mesh, with the empty bands raised by HSE06's shift. Tauc's line is fitted where α is 30,000 to 200,000 per cm, and no gap is given where it ends well below the cells' lowest transitions. The index is at 633 nm, from ε∞ in a finite field, with that spectrum's dispersion.", "check_against_measurements": {"summary": "Against measurements on dense films and bulk glasses of oxides and oxynitrides, this method's mean error, and its root-mean-square error in a change, were: density 1% low and 5% (45 cases); Young's modulus 18% low and 21% (29 cases); index 1% high and 3% (34 cases); dielectric constant κ 3% low and 37% (76 cases); Tauc gap 13% low and 23% (31 cases, and 1 with no value). Over amorphous materials of all sorts, they were 1% high and 2% for 50 bond lengths, and 1% high and 13% for 53 coordination numbers. No formation energy or thermal conductivity was compared.", "properties": {"density": {"bar": "met", "least_change_taken_as_resolved": "12%"}, "Young's modulus": {"bar": "missed, with an error in a change of 21% (23% among films), against a bar of 11% and 64% for predicting no change", "least_change_taken_as_resolved": "26%"}, "refractive index": {"bar": "missed, with an error in a change of 4.1% among films, against a bar of 3.5% and 19% for predicting no change", "least_change_taken_as_resolved": "7%"}, "dielectric constant κ": {"bar": "missed, with an error in a change of 37% (45% among films), against a bar of 15% and 90% for predicting no change", "least_change_taken_as_resolved": "45%"}, "Tauc gap": {"bar": "missed, with an error in a change of 23%, against a bar of 9% and 39% for predicting no change", "least_change_taken_as_resolved": "26%"}, "mean bond length": {"bar": "missed, with an error in a change of 2.7% among films, against a bar of 2% and 22% for predicting no change", "least_change_taken_as_resolved": "4%"}, "mean coordination number": {"bar": "missed, with an error in a change of 13% (15% among films), against a bar of 10% and 69% for predicting no change", "least_change_taken_as_resolved": "17%"}}}, "atoms_in_the_cell": {"Al": 10, "O": 64, "Si": 22, "Zn": 5}, "density_g_per_cm3": 2.887, "youngs_modulus_gpa": 93.55, "mean_coordination": 4.162, "mean_bond_length_angstrom": 1.728, "formation_energy_ev_per_atom": -2.882, "static_dielectric_constant": 5.775, "refractive_index": 1.584, "tauc_gap_ev": 5.359, "bulk_modulus_gpa": 59.704, "shear_modulus_gpa": 37.757, "electronic_dielectric_constant": 2.475, "hse06_gap_between_levels_at_gamma_ev": 5.595, "failures": [], "structure_from_the_learned_potential": {"cubic_cell_side_angstrom": 10.916, "positions_angstrom": {"Al": [[8.869, 6.147, 4.562], [2.04, 9.351, 8.436], [5.574, 4.65, 8.312], [0.809, 9.371, 2.043], [4.3, 9.525, 6.438], [9.142, 2.471, 0.135], [2.67, 10.733, 10.63], [1.336, 2.717, 5.558], [6.777, 0.053, 9.194], [2.372, 1.155, 7.581]], "O": [[4.868, 3.322, 7.55], [5.195, 2.871, 0.994], [1.37, 7.706, 2.031], [5.062, 8.78, 2.341], [9.459, 9.669, 4.704], [1.794, 5.926, 6.736], [1.16, 2.409, 2.444], [8.193, 10.058, 8.8], [5.3, 5.512, 0.989], [0.254, 6.757, 10.733], [3.214, 9.674, 4.974], [7.927, 0.697, 5.51], [8.379, 3.354, 1.387], [4.964, 7.205, 9.946], [1.33, 0.727, 5.947], [8.948, 2.401, 9.335], [6.59, 1.116, 10.553], [7.024, 7.932, 7.698], [10.031, 9.341, 1.688], [1.871, 4.738, 9.098], [6.354, 4.179, 2.937], [7.457, 6.617, 5.432], [8.934, 0.461, 2.946], [3.034, 2.266, 6.138], [0.928, 4.987, 1.596], [5.722, 10.514, 6.586], [2.525, 3.372, 0.307], [4.0, 0.77, 0.032], [3.758, 8.23, 7.794], [5.512, 9.765, 9.268], [9.345, 0.672, 0.426], [0.861, 9.09, 5.898], [1.818, 4.203, 4.545], [3.723, 4.363, 2.67], [5.621, 0.496, 2.069], [1.478, 0.125, 9.149], [4.292, 4.681, 9.68], [10.621, 2.365, 4.891], [0.788, 8.208, 8.616], [4.382, 4.297, 5.167], [6.969, 1.451, 7.853], [3.1, 10.475, 7.446], [0.004, 2.759, 0.156], [7.458, 9.773, 1.322], [3.2, 6.459, 4.379], [7.167, 4.147, 8.64], [3.079, 9.136, 9.974], [2.842, 2.295, 8.833], [5.407, 6.0, 7.19], [5.172, 8.025, 5.68], [8.658, 3.019, 6.724], [9.843, 4.864, 5.335], [8.346, 3.146, 4.061], [8.592, 5.543, 2.976], [10.29, 7.244, 4.777], [6.913, 9.915, 3.835], [10.622, 5.778, 8.284], [1.041, 10.391, 3.575], [9.431, 8.527, 6.984], [5.647, 1.991, 5.491], [1.4, 10.538, 0.86], [0.759, 3.498, 7.052], [9.163, 7.663, 9.351], [2.825, 6.337, 0.35]], "Si": [[10.692, 7.119, 9.238], [1.68, 10.268, 5.086], [6.175, 9.911, 2.361], [4.292, 6.004, 10.776], [8.418, 8.583, 8.247], [5.147, 4.176, 1.908], [7.968, 4.074, 2.763], [10.243, 8.63, 5.635], [5.361, 1.296, 0.669], [1.316, 6.464, 0.988], [3.263, 4.844, 4.13], [2.869, 3.625, 9.674], [8.919, 10.443, 1.502], [0.99, 4.926, 7.765], [1.132, 3.393, 1.195], [4.473, 8.59, 9.274], [6.535, 0.92, 6.308], [6.358, 7.146, 6.447], [9.359, 3.31, 5.302], [4.496, 2.97, 6.07], [7.974, 2.845, 8.174], [8.27, 10.642, 4.285]], "Zn": [[0.215, 0.725, 10.539], [0.723, 5.797, 5.088], [4.177, 8.058, 3.798], [10.867, 1.253, 3.26], [3.59, 6.574, 6.504]]}}, "structure_relaxed_by_dft": {"cubic_cell_side_angstrom": 10.879, "positions_angstrom": {"Al": [[8.849, 6.129, 4.534], [2.035, 9.307, 8.387], [5.57, 4.646, 8.304], [0.8, 9.339, 2.031], [4.29, 9.492, 6.407], [9.113, 2.464, 0.136], [2.646, 10.7, 10.587], [1.331, 2.698, 5.531], [6.76, 0.069, 9.157], [2.359, 1.151, 7.558]], "O": [[4.863, 3.328, 7.53], [5.177, 2.875, 0.987], [1.374, 7.68, 2.041], [5.014, 8.752, 2.322], [9.453, 9.663, 4.699], [1.779, 5.894, 6.717], [1.172, 2.38, 2.456], [8.18, 10.047, 8.76], [5.291, 5.515, 1.001], [0.238, 6.709, 10.716], [3.215, 9.642, 4.939], [7.91, 0.702, 5.49], [8.321, 3.332, 1.372], [4.954, 7.18, 9.905], [1.333, 0.729, 5.914], [8.945, 2.38, 9.298], [6.564, 1.12, 10.521], [6.999, 7.925, 7.663], [9.985, 9.294, 1.68], [1.873, 4.714, 9.073], [6.325, 4.175, 2.952], [7.436, 6.595, 5.398], [8.893, 0.459, 2.921], [3.033, 2.261, 6.112], [0.938, 4.963, 1.629], [5.703, 10.49, 6.556], [2.527, 3.359, 0.32], [3.975, 0.76, 0.066], [3.734, 8.199, 7.761], [5.506, 9.738, 9.228], [9.3, 0.665, 0.41], [0.88, 9.06, 5.894], [1.798, 4.177, 4.526], [3.7, 4.352, 2.656], [5.616, 0.511, 2.091], [1.468, 0.126, 9.096], [4.288, 4.663, 9.66], [10.578, 2.336, 4.876], [0.79, 8.16, 8.599], [4.357, 4.316, 5.157], [6.941, 1.456, 7.833], [3.093, 10.44, 7.405], [0.006, 2.753, 0.17], [7.412, 9.729, 1.298], [3.138, 6.452, 4.362], [7.161, 4.144, 8.638], [3.069, 9.113, 9.932], [2.869, 2.27, 8.81], [5.4, 5.985, 7.175], [5.15, 7.999, 5.652], [8.617, 3.014, 6.696], [9.82, 4.849, 5.312], [8.314, 3.126, 4.041], [8.579, 5.522, 2.949], [10.266, 7.231, 4.743], [6.901, 9.85, 3.821], [10.567, 5.735, 8.269], [1.036, 10.344, 3.553], [9.412, 8.482, 6.965], [5.647, 2.015, 5.459], [1.366, 10.499, 0.835], [0.76, 3.455, 7.041], [9.121, 7.639, 9.338], [2.813, 6.319, 0.35]], "Si": [[10.646, 7.08, 9.221], [1.683, 10.236, 5.06], [6.144, 9.87, 2.354], [4.28, 5.988, 10.747], [8.394, 8.561, 8.224], [5.131, 4.173, 1.909], [7.937, 4.06, 2.75], [10.223, 8.604, 5.619], [5.34, 1.297, 0.683], [1.309, 6.435, 1.002], [3.232, 4.836, 4.11], [2.875, 3.602, 9.65], [8.874, 10.396, 1.481], [0.978, 4.891, 7.747], [1.141, 3.371, 1.211], [4.463, 8.566, 9.237], [6.517, 0.934, 6.283], [6.34, 7.127, 6.416], [9.329, 3.296, 5.28], [4.487, 2.98, 6.049], [7.956, 2.84, 8.154], [8.246, 10.606, 4.268]], "Zn": [[0.184, 0.719, 10.458], [0.734, 5.796, 5.048], [4.117, 8.045, 3.784], [10.811, 1.231, 3.238], [3.57, 6.534, 6.493]]}}, "run_times": ["melt and quench on the learned potential PET-MAD-S 1.6 (with VASP's single points, to correct its pressure), 6 runs (98 to 103 atoms): 5,290 to 5,761 s each on 4 vCPUs (AMD EPYC).", "r²SCAN+rVV10 relaxation in VASP, 6 runs (98 to 103 atoms): 336 to 1,066 s each on 16 vCPUs (AMD EPYC, Intel Xeon).", "r²SCAN response to a field in VASP, 4 runs (98 to 103 atoms): 675 to 1,309 s each on 16 vCPUs (AMD EPYC, Intel Xeon).", "r²SCAN+rVV10 force constants in VASP, 4 runs (98 to 103 atoms): 720 to 1,454 s each on 16 vCPUs (AMD EPYC).", "r²SCAN+rVV10 elastic constants in VASP, 6 runs (98 to 103 atoms): 1,340 to 2,413 s each on 16 vCPUs (AMD EPYC, Intel Xeon).", "HSE06 levels in VASP, 4 runs (98 to 103 atoms): 112 to 135 s each on 16 vCPUs (AMD EPYC, Intel Xeon).", "r²SCAN optical spectrum in VASP, 4 runs (98 to 103 atoms): 393 to 940 s each on 16 vCPUs (AMD EPYC, Intel Xeon)."]}